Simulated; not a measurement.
{"formula": "SmPtAl", "space_group": "Pnma", "property": "plasma frequency and Fermi velocity", "method": {"name": "r²SCAN", "program": "Our DFT code and BoltzTraP2 26.3.1", "known_error": "In our tests on 28 metals, its plasma frequencies missed the measured ones by 13% in the median and were mostly too high, most of all in the magnets Fe and FeSn, at 1.7 and 2.6 times the measured."}, "notes": ["BoltzTraP2 interpolated the bands from 1001 irreducible k-points. The sums over the Fermi surface are at 300 K, without spin–orbit coupling. The plasma frequency is Drude's, unscreened. All electrons are taken to have one mean free path λ, which isn't calculated. Correlations that make electrons heavier are left out.", "The remaining notes are on the crystal's structure and ground state.", "Sm is calculated as trivalent, with its 4f electrons held in the core, so their moment and levels are left out. Its PAW file is pslibrary's, regenerated with an added f projector that was set by agreement with VASP.", "The ground state's values with spin–orbit coupling are our DFT code's without it, plus the changes that VASP finds in r²SCAN, since our DFT code can't add it with our PAW files that hold 4f electrons in the core."], "values": {"plasma_frequency_eV": 3.3, "rms_fermi_velocity_1e5_m_per_s": 3.84, "resistivity_times_mean_free_path_1e-16_ohm_m2": 19.9, "lowest_plasma_frequency_eV": 2.66, "highest_plasma_frequency_eV": 3.64, "resistivity_times_mean_free_path_along_best_axis_1e-16_ohm_m2": 17.8, "resistivity_times_mean_free_path_along_worst_axis_1e-16_ohm_m2": 24.9}, "structure": {"cell": {"a": 7.051, "b": 4.463, "c": 7.755}, "sites": [["Sm", "4c", 0.0306, 0.25, 0.1809], ["Pt", "4c", 0.2793, 0.25, 0.8854], ["Al", "4c", 0.1432, 0.25, 0.5657]], "relaxed_in": "r²SCAN", "starting_structure": "a calculated one from the Materials Project"}, "ground_state": {"method": "r²SCAN", "program": "our DFT code", "energy_above_hull_meV_per_atom": 0, "magnetic_order_without_4f_moments": "none"}, "notes_on_the_results": {"notes": ["The plasma frequency is 3.64 eV along b, 3.51 along a and 2.66 along c, with a root mean square of 3.30. On their own k-mesh, these sums have 0.58 states per eV and atom at the Fermi level.", "The resistivity times λ is 17.8 × 10⁻¹⁶ Ω m² along b, 18.5 along a and 24.9 along c, with a harmonic mean of 19.9."]}, "run_times": {"this_property": ["Our DFT code, r²SCAN single point with band energies, 7 runs (12 atoms, 200 k-points): from 10 s (bands at 69 k-points) to 31 s (bands at 1,001 k-points) on 16 vCPUs (AMD EPYC), summing to 2.0 min.", "BoltzTraP2, band interpolation and Boltzmann transport, 4 runs (12 atoms, 8 bands): from 4 s (69 irreducible k-points) to 12 s (1,001 irreducible k-points) on 4 vCPUs (AMD EPYC), summing to 28 s.", "Together these used 34 vCPU-minutes."]}}